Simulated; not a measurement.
{"formula": "CaMn2(P2O7)2", "space_group": "P1", "property": "effective masses", "method": {"name": "r²SCAN+U without spin–orbit coupling or phonons, as the bare bands' conductivity masses, averaged over each edge's carriers at 300 K", "program": "The DFT code and BoltzTraP2 26.3.1"}, "notes": ["A carrier's mass is the harmonic mean over directions.", "The distance to the next band is the least at one k-point, among the states within 0.1 eV of the edge.", "A density-of-states mass is that of one band with both spins which would hold as many carriers.", "The moments are held in their order, which a real crystal may have lost at 300 K. Another order, even of nearly the same energy, can halve or double a heavy mass.", "Values are capped at 50 mₑ. A heavier mass is only rough, and the interpolation's noise can make it far too light.", "These masses can depend strongly on the U, and with the same U two codes differed by a quarter in one of our tests. Real carriers in such a crystal may hop as small polarons, which are left out.", "Coordinates of k are in the reciprocal axes of the conventional cell.", "The remaining notes are on the crystal's structure and ground state.", "In our tests on oxides, the gap in r²SCAN with a U missed measured ones by 0.5 eV on average, and was about as often too wide as too narrow.", "r²SCAN+U can choose the wrong magnetic order, or give one to a crystal that really has none."], "caution": "Some of these results are doubtful; see the notes after them.", "values": {"electron_mass_mₑ": 2.0, "electron_masses_by_direction_mₑ": {"along b": 0.68, "at 21° from [10−1]": 22, "at 21° from [111]": "over 50"}, "electron_density_of_states_mass_mₑ": 3.8, "effective_density_of_conduction_states_at_300_K_per_cm3": 1.8e+20, "conduction_bottom_at": "zone-boundary point k = (0.5, 0, −0.5)", "distance_to_the_next_conduction_band_of_its_spin_eV": 0.27, "distance_to_the_conduction_bottom_of_the_other_spin_eV": 2.33, "hole_mass_mₑ": 5.0, "hole_masses_by_direction_mₑ": {"at 23° from [101]": 2.8, "at 11° from [10−1]": 5.2, "at 5° from the normal to the ac plane": 21}, "hole_density_of_states_mass_mₑ": 3.6, "effective_density_of_valence_states_at_300_K_per_cm3": 1.7e+20, "valence_top_at": "zone-boundary point k = (0, 0.5, −0.5)", "distance_to_the_next_valence_band_of_its_spin_eV": 0.11, "distance_to_the_valence_top_of_the_other_spin_eV": 0.24}, "structure": {"cell": {"a": 5.108, "b": 6.163, "c": 9.363, "alpha": 102.34, "beta": 98.05, "gamma": 105.08}, "sites": [["Ca", "1a", 0.0037, 0.0031, 0.0024], ["Mn", "1a", 0.4565, 0.4939, 0.3357], ["Mn", "1a", 0.9039, 0.9721, 0.6042], ["P", "1a", 0.0449, 0.4974, 0.586], ["P", "1a", 0.3275, 0.969, 0.3632], ["P", "1a", 0.4255, 0.8991, 0.82], ["P", "1a", 0.917, 0.5557, 0.1197], ["O", "1a", 0.0877, 0.394, 0.147], ["O", "1a", 0.1016, 0.8246, 0.2169], ["O", "1a", 0.187, 0.0103, 0.4925], ["O", "1a", 0.1972, 0.4653, 0.4603], ["O", "1a", 0.2186, 0.0309, 0.7933], ["O", "1a", 0.2642, 0.6294, 0.7365], ["O", "1a", 0.4735, 0.1867, 0.3216], ["O", "1a", 0.5108, 0.9246, 0.9843], ["O", "1a", 0.5334, 0.8315, 0.3898], ["O", "1a", 0.658, 0.5091, 0.185], ["O", "1a", 0.686, 0.961, 0.7562], ["O", "1a", 0.8428, 0.6382, 0.557], ["O", "1a", 0.8698, 0.593, 0.9676], ["O", "1a", 0.8779, 0.2722, 0.6106]], "relaxed_in": "r²SCAN+U (U = 1.7 eV on Mn)", "starting_structure": "a calculated one from the Materials Project"}, "ground_state": {"method": "r²SCAN+U", "program": "dft", "energy_above_hull_meV_per_atom": 49, "magnetic_order": "ferromagnetic", "kind_of_order_is_decided_in_this_method": false}, "notes_on_the_results": {"notes": ["Electrons, whose edge lies at the zone-boundary point k = (0.5, 0, −0.5): 0.68 mₑ along b, 22.2 at 21° from [10−1] and 120 at 21° from [111], with a harmonic mean of 1.96. Their density-of-states mass, that of one band with both spins which would hold as many carriers as all their valleys do, is 3.77 mₑ. At the edge's own wavevector, the next band of its spin lies 0.32 eV higher. Among the states within 0.1 eV of the edge, that vertical distance falls to about 0.27 eV. The other spin's edge lies about 2.33 eV higher.", "The gap of these bands, 1.36 eV, is well under HSE06's, 2.91, but HSE06 can overstate the gaps of such compounds, so either may be the nearer.", "The remaining notes are on the crystal's structure and ground state.", "Another structure of this formula, one from the Materials Project in space group P1 too but with its atoms arranged differently, lies 22 meV per atom below the crystal.", "The magnetic order is undecided, since the lowest states are too close to rank with confidence.", "The gap depends on the order: in r²SCAN+U and on the same k-points, another state, with opposed spins and no net moment, has a gap that is 0.05 eV wider."], "on_the_method": {"known_error": "We have no test on magnets or on bands as narrow as its holes', whose masses depend strongly on the functional and the U, and whose real carriers often hop as small polarons."}}, "run_times": {"this_property": ["r²SCAN+U single point with band energies, 6 runs (21 atoms, 144 k-points, spin-polarised): from 37 s (bands at 1 k-point) to 2.3 min (bands at 320 k-points) on 16 vCPUs (AMD EPYC), summing to 9.9 min.", "BoltzTraP2, band interpolation and Boltzmann transport (21 atoms, 5 bands, 625 irreducible k-points): 7 s on 4 vCPUs (AMD EPYC).", "Together these used 2.7 vCPU-hours."]}}